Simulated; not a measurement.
{"formula": "SnGe2TeSe2", "space_group": "Cmc2_1", "property": "Bader charges", "method": {"name": "r²SCAN+rVV10, with Bader's analysis of the density", "program": "our DFT code", "known_error": "In our tests on over 100 crystals, our DFT code's and VASP's mean charges of an element differed by 0.01 e in the median, and by about 0.3 e at most, in perchlorates, where our DFT code's match a calculation with all the electrons."}, "notes": ["A Bader charge is not an oxidation state: in a salt it's usually smaller, and in an alloy it also counts how the atoms share the space.", "Our own script averages the atoms' charges, and gives any maximum of the density on a bond between two like atoms of a non-metal or metalloid to those atoms.", "The values leave out spin–orbit coupling.", "The remaining notes are on the crystal's structure and ground state.", "Without spin–orbit coupling, a narrow gap in r²SCAN+rVV10 of a compound of Sb, Te, Hg or Tl can be too wide as well as too narrow."], "values": {"mean_charges_e": {"Sn": 0.76, "Ge": 0.64, "Te": -0.58, "Se": -0.72}, "mean_basin_volumes_Å3": {"Sn": 23.8, "Ge": 22.2, "Te": 34.7, "Se": 31.1}}, "structure": {"cell": {"a": 17.612, "b": 6.149, "c": 6.105}, "sites": [["Sn", "4a", 0, 0.2483, 0], ["Ge", "8b", 0.1678, 0.2053, 0.4546], ["Te", "4a", 0, 0.2531, 0.5088], ["Se", "8b", 0.1683, 0.2027, 0.0321]], "relaxed_in": "r²SCAN+rVV10", "starting_structure": "a calculated one from the Alexandria database"}, "ground_state": {"method": "r²SCAN+rVV10", "program": "our DFT code", "energy_above_hull_meV_per_atom": 86, "magnetic_order": "none"}, "run_times": {"this_property": ["Our DFT code, r²SCAN+rVV10 single point with Bader charges (12 atoms, 144 k-points): 48 s on 4 vCPUs (AMD EPYC)."]}}